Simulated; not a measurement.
{"formula": "EuY(BO3)2", "space_group": "R-3", "property": "relaxed structure and formation energy", "method": {"name": "r²SCAN", "program": "dft", "known_error": "On oxides and halides in our tests, it missed measured formation enthalpies by 0.07 eV per atom and volumes by 1% on average. Its competing phases and elements may have used any of our builds. Put on one zero, their energies agreed within 0.13 meV per atom in nine of ten, but about one magnetic run in fifty ended in another state."}, "notes": ["A learned potential took the relaxation's first steps, and DFT finished it. No distortion of lower symmetry was looked for, except any that an order of spins or orbitals brings, so the crystal may be unstable against one.", "The hull is built from a list of measured and predicted phases of these elements, in the same method. Most of those were relaxed by a learned potential and then loosely by DFT, which in a few left the potential's cell as it was.", "In our tests the cohesive energies of 22 transition metals missed by 0.4 eV per atom on average, and a compound carries its elements' errors in proportion.", "Our list of phases has no other structure of this formula, so none was compared.", "r²SCAN puts Eu's filled 4f levels too high, which narrows the gap of a compound of divalent Eu or closes it, and its volume can be 5% too small. It also binds trivalent Eu too weakly, by about 0.6 eV for each Eu atom beyond its usual error, in our test against measurement.", "Beside the open 4f shell of trivalent Ce, Eu or Yb, the gap in r²SCAN usually opens at the 4f levels, and was 4 to 8 times too narrow in our tests on five oxides.", "r²SCAN can choose the wrong magnetic order, or give one to a crystal that really has none."], "caution": "Some of these results are doubtful; see the notes after them.", "structure": {"cell": {"a": 5.009, "c": 16.936}, "sites": [["Eu", "3a", 0, 0, 0], ["Y", "3b", 0, 0, 0.5], ["B", "6c", 0, 0, 0.2483], ["O", "18f", 0.0081, 0.279, 0.2485]], "relaxed_in": "r²SCAN", "before_relaxation": {"source": "a calculated one from the Alexandria database", "space_group": "R-3", "cell": {"a": 5.066, "c": 17.233}, "sites": [["Eu", "3a", 0, 0, 0], ["Y", "3b", 0, 0, 0.5], ["B", "6c", 0, 0, 0.2476], ["O", "18f", 0.0117, 0.2791, 0.2479]]}}, "values": {"formation_energy_eV_per_atom": -3.153, "energy_above_hull_meV_per_atom": 47, "cohesive_energy_eV_per_atom": 6.73, "band_gap_eV": 0.34, "gap_is_direct": false, "least_direct_gap_eV": 0.42, "density_g_per_cm3": 4.85, "volume_Å3_per_atom": 12.27, "magnetic_order": "ferromagnetic", "kind_of_order_is_decided_in_this_method": false, "net_moment_μB_per_formula_unit": 6.0, "dimensions_of_bonding": 3, "is_polar": false, "nearest_neighbours_Å": {"B–O": 1.38, "Y–O": 2.28, "Eu–O": 2.35}, "neighbours": {"Eu": "6 O at 2.35 Å [EuO₆ octahedron, angles 87 to 93°]", "Y": "6 O at 2.28 Å [YO₆ octahedron, angles 87 to 93°]", "B": "3 O at 1.38 Å", "O": "1 B at 1.38 Å, 1 Y at 2.28 Å and 1 Eu at 2.35 Å"}, "lowest_mixture_of_other_formulas": [{"formula": "EuBO3", "space_group": "Cmcm", "share_of_atoms": 0.5, "formation_energy_eV_per_atom": -3.023, "structure_is_by_analogy": true}, {"formula": "YBO3", "space_group": "Cmcm", "share_of_atoms": 0.5, "formation_energy_eV_per_atom": -3.377, "structure_is_from": "the Materials Project"}], "energy_above_that_mixture_meV_per_atom": 47}, "notes_on_the_results": {"notes": ["Through its 6 O, Eu shares corners with 6 Y and 6 B. Through its 6 O, Y shares corners with 6 Eu and 6 B. Through its 3 O, B shares corners with 3 Eu and 3 Y.", "The formation energy is relative to distorted bcc Eu (antiferromagnetic in r²SCAN), hcp Y (ferromagnetic in r²SCAN, unlike the real metal; the moments lower that metal by about 40 meV per Y atom), α-rhombohedral B and O₂ molecules.", "Its Eu has a moment of about 6 μB, which marks it as trivalent, or nearly so. The real trivalent ion has no moment in its ground state, since its orbital moment, which is left out here, cancels its spin. r²SCAN also puts its one empty majority-spin 4f level at or just above the Fermi level, which closes any real gap or makes it far too narrow.", "The magnetic order is undecided, since the lowest states are too close to rank with confidence.", "A distortion to a lower symmetry strains the crystal by up to 0.9% and shifts atoms by up to 0.02 Å, which is averaged out in the structure that is given.", "The band gap is indirect, from the zone-boundary point k = (0, 0.5, 1) to the zone-boundary point k = (0.5, 0, 0.5). Both edges of the gap belong to the majority spin. The least direct gap within one spin lies at the zone-boundary point k = (0, 0.5, 1). Here k is in the reciprocal axes of the conventional cell."]}, "run_times": {"relaxation_and_ground_state": ["The learned potential PET-OMat, first guess at the structure, which DFT may not use (10 atoms): 8 s on 4 vCPUs (Intel Xeon).", "r²SCAN single point, 4 runs (10 atoms, spin-polarised): from 25 s (100 k-points, light settings) to 39 s (200 k-points, light settings) on 4 vCPUs (Intel Xeon), summing to 2.2 min.", "r²SCAN single point, 2 runs (spin-polarised): 8 s (20 atoms, 98 k-points, light settings) and 34 s (10 atoms, 700 k-points) on 16 vCPUs (Intel Xeon).", "r²SCAN relaxation (10 atoms, 320 k-points, spin-polarised, 7 steps): 83 s on 16 vCPUs (Intel Xeon).", "r²SCAN single point, 9 runs (spin-polarised): from 9 s (20 atoms, 54 k-points, light settings) to 47 s (20 atoms, 160 k-points) on 16 vCPUs, summing to 2.8 min.", "r²SCAN single point, 6 runs (10 atoms, spin-polarised, light settings): from 17 s (108 k-points) to 29 s (100 k-points) on 4 vCPUs (Intel Xeon), summing to 2.2 min.", "r²SCAN relaxation, 2 runs (spin-polarised): 31 s (10 atoms, 168 k-points, 8 steps) and 39 s (20 atoms, 72 k-points, 6 steps) on 16 vCPUs (Intel Xeon).", "r²SCAN single point with band energies, 3 runs (10 atoms, 360 k-points, spin-polarised): from 15 s (bands at 45 k-points) to 29 s (bands at 603 k-points) on 16 vCPUs (Intel Xeon), summing to 64 s.", "Together these used 2.2 vCPU-hours."]}}